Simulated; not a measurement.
{"formula": "Ca2SnBi4", "space_group": "I4/mmm", "property": "plasma frequency and Fermi velocity", "method": {"name": "r²SCAN+rVV10", "program": "The DFT code and BoltzTraP2 26.3.1", "known_error": "In our tests on 28 metals, its plasma frequencies missed the measured ones by 13% in the median and were mostly too high, most of all in the magnets Fe and FeSn, at 1.7 and 2.6 times the measured."}, "notes": ["BoltzTraP2 interpolated the bands from 1470 irreducible k-points. The sums over the Fermi surface are at 300 K, without spin–orbit coupling. The plasma frequency is Drude's, unscreened. All electrons are taken to have one mean free path λ, which isn't calculated. Correlations that make electrons heavier are left out."], "values": {"plasma_frequency_eV": 6.49, "rms_fermi_velocity_1e5_m_per_s": 10.5, "resistivity_times_mean_free_path_1e-16_ohm_m2": 13.0, "lowest_plasma_frequency_eV": 4.36, "highest_plasma_frequency_eV": 7.33, "resistivity_times_mean_free_path_along_best_axis_1e-16_ohm_m2": 10.6, "resistivity_times_mean_free_path_along_worst_axis_1e-16_ohm_m2": 23.6}, "structure": {"cell": {"a": 6.815, "c": 9.542}, "sites": [["Ca", "4c", 0, 0.5, 0], ["Sn", "2a", 0, 0, 0], ["Bi", "8f", 0.25, 0.25, 0.25]], "relaxed_in": "r²SCAN+rVV10", "starting_structure": "a calculated one from the Alexandria database"}, "ground_state": {"method": "r²SCAN+rVV10", "program": "dft", "energy_above_hull_meV_per_atom": 81, "magnetic_order": "none"}, "notes_on_the_results": {"notes": ["The plasma frequency is 7.33 eV in the ab plane and 4.36 along c, with a root mean square of 6.49. On their own k-mesh, these sums have 0.46 states per eV and atom at the Fermi level.", "The resistivity times λ is 10.6 × 10⁻¹⁶ Ω m² in the ab plane and 23.6 along c, with a harmonic mean of 13.0."]}, "run_times": {"this_property": ["r²SCAN+rVV10 single point with band energies (7 atoms, 192 k-points, bands at 40 k-points): 16 s on 4 vCPUs (AMD EPYC).", "r²SCAN+rVV10 single point with band energies, 8 runs (7 atoms, 192 k-points): from 10 s (bands at 102 k-points) to 30 s (bands at 1,470 k-points) on 16 vCPUs (AMD EPYC), summing to 2.4 min.", "BoltzTraP2, band interpolation and Boltzmann transport, 5 runs (7 atoms, 6 bands): from 11 s (40 irreducible k-points) to 26 s (1,470 irreducible k-points) on 4 vCPUs (AMD EPYC), summing to 79 s.", "Together these used 45 vCPU-minutes."]}}